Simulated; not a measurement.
{"formula": "Ca4PdAu3", "space_group": "Pmm2", "property": "orbital make-up of the electronic states", "method": {"name": "r²SCAN, with Löwdin's projections of the states", "program": "our DFT code", "known_error": "In our tests on 61 crystals, our DFT code and VASP agreed within 0.05 eV on a centre and 1 point on a share nine times in ten, but another choice of orbitals often changes a share by 10 to 60% of itself, and typically moves a centre by 0.1 eV, or by 0.3 for an early metal's d and 0.7 for a metal's p."}, "notes": ["Our DFT code projects the states on free atoms' orbitals, made orthogonal by Löwdin's method, and our own script averages over energy, so counts and shares are approximate.", "A shell's centre is the mean energy of the middle 80% of its filled states, over all its element's atoms, and its marks are the means around their 10% and 90% points. Its count includes its share of the bonds, so a formally empty shell has one too.", "Energies are from the Fermi level, and states are counted down to −12 eV. A shell may have gaps between its marks, so its centre is a mean and needn't be a level. Weight in a distant band can pull a mark far out, and the centre too.", "Densities of states are of both spins, and are converged to about 5%, except beside narrow peaks and in dips. Those at the Fermi level are averaged over about 0.1 eV, so beside a steep edge they take in its tail.", "The empty d shell of Ca is projected on for the shares, and not for the counts.", "The d shell of Ca is wide enough to take in part of the neighbours' states, so its weight at the Fermi level can be too high.", "These states are calculated without spin–orbit coupling, which would split Au 5d."], "caution": "Some of these results are doubtful; see the notes after them.", "values": {"filled_shells": {"Pd 4d": {"electrons_per_atom": 9.7, "centre_eV": -2.63, "lower_mark_eV": -3.8, "upper_mark_eV": -2.1}, "Au 5d": {"electrons_per_atom": 9.8, "centre_eV": -4.87, "lower_mark_eV": -5.7, "upper_mark_eV": -3.9}}, "states_at_the_fermi_level_per_eV_per_atom": 0.41, "mean_states_per_eV_per_atom_in_ranges_from_the_fermi_level": {"−1.5 to 0 eV": 0.29, "−0.3 to 0 eV": 0.36, "0 to 0.3 eV": 0.55, "0 to 1.5 eV": 0.65}, "shares_at_the_fermi_level_percent": {"Ca 3d": 42, "Au 5d": 3, "Pd 4d": 3, "the rest": 52}, "states_at_the_fermi_level_per_eV_per_atom_of_its_element": {"Ca 3d": 0.35, "Pd 4d": 0.09, "Au 5d": 0.033}}, "structure": {"cell": {"a": 4.015, "b": 4.524, "c": 10.911}, "sites": [["Ca", "1a", 0, 0, 0], ["Ca", "1b", 0, 0.5, 0.2891], ["Ca", "1c", 0.5, 0, 0.5122], ["Ca", "1d", 0.5, 0.5, 0.7845], ["Pd", "1a", 0, 0, 0.7238], ["Au", "1b", 0, 0.5, 0.5697], ["Au", "1c", 0.5, 0, 0.2269], ["Au", "1d", 0.5, 0.5, 0.0666]], "relaxed_in": "r²SCAN", "starting_structure": "a calculated one from the Open Quantum Materials Database"}, "ground_state": {"method": "r²SCAN", "program": "our DFT code", "energy_above_hull_meV_per_atom": 2, "magnetic_order": "none"}, "notes_on_the_results": {"notes": ["Within 1.5 eV of the Fermi level the density of states, per eV and atom and averaged over about 0.1 eV, is highest (0.87) at +0.95 eV. Within 1.5 eV of the Fermi level it is lowest (0.13) at −1.10 eV.", "The rest of the states lies in shells that aren't named, such as most elements' outer s, or in no orbital, as between the atoms. At the Fermi level it is so large that the named shells are a poor description. Most metals' empty p shells aren't projected on, so their neighbours' counts and shares take in part of that weight."]}, "run_times": {"this_property": ["Our DFT code, r²SCAN single point with density of states, 2 runs (8 atoms, 288 k-points, 1,440-point k-mesh for the density of states): 44 to 48 s each on 16 vCPUs (AMD EPYC).", "Of these, the runs added for the analysis of the shells (methods run: r²SCAN) used 12 vCPU-minutes.", "Of these, the runs added for the analysis of the Fermi level (methods run: r²SCAN) used 13 vCPU-minutes.", "A calculation may also rest on runs that weren't added for it."]}}